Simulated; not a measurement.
{"formula": "Sr3Zn2Al3", "space_group": "Cmcm", "property": "orbital make-up of the electronic states", "method": {"name": "r²SCAN, with Löwdin's projections of the states", "program": "our DFT code", "known_error": "In our tests on 61 crystals, our DFT code and VASP agreed within 0.05 eV on a centre and 1 point on a share nine times in ten, but another choice of orbitals often changes a share by 10 to 60% of itself, and typically moves a centre by 0.1 eV, or by 0.3 for an early metal's d and 0.7 for a metal's p."}, "notes": ["Our DFT code projects the states on free atoms' orbitals, made orthogonal by Löwdin's method, and our own script averages over energy, so counts and shares are approximate.", "A shell's centre is the mean energy of the middle 80% of its filled states, over all its element's atoms, and its marks are the means around their 10% and 90% points. Its count includes its share of the bonds, so a formally empty shell has one too.", "In our tests against measurement (in arXiv:1505.05245 and arXiv:2007.11150), r²SCAN put the d states of Zn and Cd 1.6 to 3.2 eV too high.", "Energies are from the Fermi level, and states are counted down to −17 eV. A shell may have gaps between its marks, so its centre is a mean and needn't be a level. Weight in a distant band can pull a mark far out, and the centre too.", "Densities of states are of both spins, and are converged to about 5%, except beside narrow peaks and in dips. Those at the Fermi level are averaged over about 0.1 eV, so beside a steep edge they take in its tail.", "The rest of the states lies in shells that aren't named, such as most elements' outer s, or in no orbital, as between the atoms. Most metals' empty p shells aren't projected on, so their neighbours' counts and shares take in part of that weight.", "The empty d shell of Sr is projected on for the shares, and not for the counts.", "The d shell of Sr is wide enough to take in part of the neighbours' states, so its weight at the Fermi level can be too high."], "values": {"filled_shells": {"Zn 3d": {"electrons_per_atom": 10.0, "centre_eV": -7.38, "lower_mark_eV": -7.5, "upper_mark_eV": -7.3}, "Al 3p": {"electrons_per_atom": 3.1, "centre_eV": -1.81, "lower_mark_eV": -5.4, "upper_mark_eV": -0.4}}, "states_at_the_fermi_level_per_eV_per_atom": 0.56, "mean_states_per_eV_per_atom_in_ranges_from_the_fermi_level": {"−1.5 to 0 eV": 0.57, "−0.3 to 0 eV": 0.48, "0 to 0.3 eV": 0.46, "0 to 1.5 eV": 0.52}, "shares_at_the_fermi_level_percent": {"Sr 4d": 41, "Al 3p": 40, "the rest": 18}, "states_at_the_fermi_level_per_eV_per_atom_of_its_element": {"Sr 4d": 0.62, "Zn 3d": 0.01, "Al 3p": 0.6}}, "structure": {"cell": {"a": 4.253, "b": 11.976, "c": 16.848}, "sites": [["Sr", "4c", 0, 0.1618, 0.25], ["Sr", "8f", 0, 0.4593, 0.1053], ["Zn", "8f", 0, 0.2472, 0.6145], ["Al", "4c", 0, 0.8699, 0.25], ["Al", "8f", 0, 0.1872, 0.0328]], "relaxed_in": "r²SCAN", "starting_structure": "a calculated one from the Alexandria database"}, "ground_state": {"method": "r²SCAN", "program": "our DFT code", "energy_above_hull_meV_per_atom": 24, "magnetic_order": "none"}, "notes_on_the_results": {"notes": ["Within 1.5 eV of the Fermi level the density of states, per eV and atom and averaged over about 0.1 eV, is highest (0.74) at −0.55 eV. It stays above half of that from −1.83 to +0.23 eV, which reaches beyond those 1.5 eV. Within 1.5 eV of the Fermi level it is lowest (0.33) at +0.35 eV."]}, "run_times": {"this_property": ["Our DFT code, r²SCAN single point with density of states, 2 runs (16 atoms, 243 k-points, 1,024-point k-mesh for the density of states): 68 to 72 s each on 16 vCPUs (AMD EPYC).", "Of these, the runs added for the analysis of the shells (methods run: r²SCAN) used 18 vCPU-minutes.", "Of these, the runs added for the analysis of the Fermi level (methods run: r²SCAN) used 19 vCPU-minutes.", "A calculation may also rest on runs that weren't added for it."]}}